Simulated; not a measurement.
{"formula": "Cu3Sn", "space_group": "Cmcm", "property": "lattice thermal conductivity", "of": {"temperature_K": 600}, "method": {"name": "the phonons' Boltzmann equation with three-phonon, four-phonon and isotope scattering but none by electrons, and wave-like tunnelling between branches, on forces from r²SCAN", "program": "The DFT code, phono3py 4.13 and FourPhonon 1.3, with our own scripts for the force constants", "known_error": "In our tests near 300 K, some in PBEsol, crystals that were too anharmonic for this method or had imaginary modes came out at 0.3 to 4 times the measured value."}, "notes": ["In r²SCAN the crystal has no gap, or one of under 0.1 eV. Heat that electrons carry, which is most of a good metal's, is left out, and so is their scattering of phonons. In our test, InAs, InSb and black phosphorus, whose calculated gaps are under 0.1 eV, came within 13% of their measured conductivities. Cu, TiC and θ-TaN came within 15% of the lattice's part in published calculations that have that scattering, but W was 4 times as high. Al was about 2 to 3.5 times as high as published even without it. TiN, HfN, TaC and NbC, which were checked for their high values, were 4 to 9 times as high as published lattice parts.", "An element's sites are numbered in the order in which the structure lists them.", "The supercells' electrons are smeared by 0.2 eV, which weakens any anomaly that comes from the Fermi surface.", "Wavevectors q are in the reciprocal axes of the conventional cell. After ≡ comes the shortest equivalent one.", "The values leave out spin–orbit coupling.", "The remaining notes are on the crystal's structure and ground state.", "r²SCAN puts grey tin, the reference for Sn, about 0.1 eV per atom too far below white tin, the metal (against the real difference in Mehl et al., arXiv:2010.07168). So a metal's formation energy can be about 0.1 eV too high for each Sn atom, as our fit to measured intermetallics also finds, with a wide scatter. That changes its energy above the hull only where elemental Sn is a competing phase."], "caution": "Some of these results are doubtful; see the notes after them.", "values": {"conductivity_W_per_m_K": null}, "structure": {"cell": {"a": 5.465, "b": 38.391, "c": 4.28}, "sites": [["Cu", "4c", 0, 0.0376, 0.25], ["Cu", "4c", 0, 0.1617, 0.25], ["Cu", "4c", 0, 0.2872, 0.25], ["Cu", "4c", 0, 0.4131, 0.25], ["Cu", "8g", 0.2373, 0.9805, 0.25], ["Cu", "8g", 0.2441, 0.6055, 0.25], ["Cu", "8g", 0.2463, 0.7307, 0.25], ["Cu", "8g", 0.2484, 0.8557, 0.25], ["Sn", "4c", 0, 0.5426, 0.25], ["Sn", "4c", 0, 0.6681, 0.25], ["Sn", "4c", 0, 0.793, 0.25], ["Sn", "4c", 0, 0.9171, 0.25]], "relaxed_in": "r²SCAN", "starting_structure": "a measured one from the Crystallography Open Database"}, "ground_state": {"method": "r²SCAN", "program": "dft", "energy_above_hull_meV_per_atom": 30, "magnetic_order": "none"}, "notes_on_the_results": {"notes": ["The conductivity isn't settled, since in displacements as large as thermal motion's at 600 K the cubic forces are 33.8% of the harmonic ones, and we trust force constants of the lattice at rest only up to 30%. The fitted force constants give no imaginary phonon.", "Its phonons' widths are on average 11.8% of their frequencies, where we trust this perturbation theory only up to 8%. The solution itself came to 0.92 W/(m K), as a mean over directions. That and the figures below may be far off, and count as no values. In our tests, crystals that were too anharmonic mostly came out at 0.4 to 0.9 times their measured conductivities, but CuI at 4 times. The force constants were fitted to the forces in 46 randomly displaced supercells, without the long-range forces of Born charges, which need a gap.", "By direction, the solution came to 0.84 W/(m K) along a, 0.86 along b and 1.07 along c. These values by direction aren't settled, since the mesh of phonons is too coarse for them.", "The heat capacity is 2.92 MJ/(m³ K). In displacements as large as classical thermal motion's, the cubic forces are 34% of the harmonic ones. The strongest bonds set that figure, which says little of a loosely held atom. Over all the modes, most of which carry little heat, the phonons' widths are on average 11.8% of their frequencies. Four-phonon collisions make 22% of the scattering of those that carry the heat.", "Half of the heat is carried by phonons below 52 cm⁻¹, and nine tenths below 151, in a spectrum that reaches 219. Half is carried by free paths of over 3.1 nm, in modes that hold 0.85% of the heat capacity. Half is carried by phonons that are faster than 1.9 km/s, and half by those that live longer than 1.3 ps. These medians follow whichever modes still carry the heat, so more scattering can raise them.", "By frequency, in steps of 20 cm⁻¹ from zero, the shares of the heat are 10, 27, 22, 11, 7, 4, 4, 8 and 3%, with 3% above 180. By branch, counted from the lowest at each wavevector, the first 6 carry 9, 15, 14, 6, 4 and 2%, and the other 90 together 51%.", "These are the 8 modes with the largest shares of the heat on this mesh of 150 wavevectors, each with its number of equivalent wavevectors, its frequency, speed and lifetime, and their joint share: branch 3 at q = (0, 1/3, 0), ×2, 12 cm⁻¹, 4.0 km/s, 40 ps, 4.2%; branch 7 at q = (1/5, 1/3, 0), ×4, 52 cm⁻¹, 3.5 km/s, 2.3 ps, 3.0%; branch 2 at q = (0, 1/3, 0), ×2, 7 cm⁻¹, 2.4 km/s, 64 ps, 2.5%; branch 7 at q = (1/5, 2/3, 0), ×4, 55 cm⁻¹, 3.5 km/s, 2.1 ps, 2.5%; branch 2 at q = (1/5, 1/3, 0), ×4, 31 cm⁻¹, 2.3 km/s, 4.0 ps, 2.4%; branch 3 at q = (0, 1/3, 1/5), ×4, 38 cm⁻¹, 2.3 km/s, 2.7 ps, 2.1%; branch 7 at q = (1/5, 0, 0), ×2, 51 cm⁻¹, 3.6 km/s, 2.5 ps, 2.0%; branch 10 at q = (0, 1/3, 1/5), ×4, 71 cm⁻¹, 4.0 km/s, 0.81 ps, 2.0%. The modes nearest Γ also stand for the longer waves that the mesh misses, so their shares, and those of the lowest frequencies, depend on the mesh. The four-phonon rates are sampled at random, so the lifetime and share of a mode that is scattered mostly that way can be far off.", "It would be 15% higher without four-phonon scattering, the same with one isotope of each element, and the same by relaxation times, which treat every collision as resisting the flow. Tunnelling between modes gives 51% of it, or 0.47 W/(m K), which is left out of the shares of the heat above. Our own correction for the longest sound waves, which phono3py's mesh samples poorly, has taken 9% off the conductivity. In grains of 100 nm, whose walls scatter every phonon, it is 0.92 W/(m K), or 100% as much. That includes 0.47 W/(m K) of tunnelling, which was calculated again with the walls' scattering added to the modes' widths. Of the heat in those grains, tunnelling aside, half is carried below 52 cm⁻¹ and nine tenths below 151, and the lowest three branches carry 39%. Tunnelling isn't calculated again for the mean values without four-phonon scattering and with one isotope of each element, but is held at 0.47 W/(m K).", "By the fitted force constants, the lowest optical mode at Γ is 33 cm⁻¹, moving the atoms mostly along a, with 63% of its kinetic energy on Cu (21% on Cu7 and 20% on Cu5) and 37% on Sn (18% on Sn3 and 17% on Sn1); and the lowest mode of the waves that double the cell, at the zone-boundary point q = (1, 0, 0) ≡ (0, 1, 0), is 17 cm⁻¹, moving the atoms mostly along a, with 62% of its kinetic energy on Cu (21% on Cu7 and 12% on Cu8) and 38% on Sn (19% on Sn3 and 12% on Sn2). Under 40 cm⁻¹ the fit can be off by tens of cm⁻¹, and can hide a weak instability. A mode can be low because its atoms are heavy, so these shares needn't show which atom is held most loosely.", "At 600 K its phonons are strongly damped. Heat then also shifts their frequencies, which is left out, and can change the value by a third or more. This cell is nearly made up of copies of a smaller one, whose branches it folds together, so tunnelling's share isn't settled. In our test, on structures that a learned potential relaxed and with its forces, practically pure MgO, Si and AlN in cells of 16 to 64 atoms got 11 to 25% less conductivity than in their own cells, and up to 22% of it counted as tunnelling, against under 1%.", "A separate calculation of its harmonic spectrum, by frozen waves, found no imaginary mode at its own wavevectors."]}, "run_times": {"this_property": ["Drawing of randomly displaced supercells: 3 s on 4 vCPUs (AMD EPYC).", "r²SCAN single point, 50 runs: from 1.9 min (128 atoms, 16 k-points) to 6.4 min (160 atoms, 18 k-points) on 16 vCPUs (AMD EPYC), summing to 2.9 h.", "phono3py and FourPhonon, phonon Boltzmann transport with three-phonon scattering and randomly sampled four-phonon processes, after a fit of force constants to given forces (32 atoms, 150 three-phonon q-points): 10 min on 16 vCPUs (Intel Xeon).", "Together these used 49 vCPU-hours."]}}